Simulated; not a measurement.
{"formula": "Cd4As2Br3", "space_group": "Pa-3", "property": "relaxed structure and ground state", "method": {"name": "LDA", "program": "dft", "in_general": "The crystal is relaxed with density functional theory in a plane-wave PAW code, using LDA, the local density approximation, with spin. DFT starts from a learned potential's guess (PET-MAD or PET-OMat) where that lies near the starting structure, and from the starting structure too where the guess goes far. A few collinear magnetic orders are tried wherever a moment survives, and the relaxation keeps the starting symmetry unless such an order lowers it. All this is at 0 K, for perfectly ordered crystals, without zero-point energy, spin–orbit coupling, a Hubbard U or long-range dispersion forces.", "caveats": ["Its PAW files were made for PBE, and in tests two programs' LDA formation energies typically differed by 0.01 eV per atom, and by 0.02 in oxides."]}, "values": {"volume_Å3_per_atom": 26.59, "density_g_per_cm3": 5.82, "formation_energy_eV_per_atom": -0.436, "band_gap_eV": 0.99, "least_direct_gap_eV": 0.99, "magnetic_order": "none"}, "structure": {"cell": {"a": 12.418}, "sites": [["Cd", "8c", 0.2208, 0.2208, 0.2208], ["Cd", "24d", 0.0165, 0.7469, 0.4738], ["As", "8c", 0.1031, 0.1031, 0.1031], ["As", "8c", 0.4447, 0.4447, 0.4447], ["Br", "24d", 0.0669, 0.7371, 0.6886]], "relaxed_in": "LDA", "starting_structure": "a measured one from the Crystallography Open Database", "before_relaxation": {"space_group": "Pa-3", "cell": {"a": 12.625}, "sites": [["Cd", "8c", 0.2197, 0.2197, 0.2197], ["Cd", "24d", 0.0124, 0.7491, 0.4737], ["As", "8c", 0.1024, 0.1024, 0.1024], ["As", "8c", 0.4452, 0.4452, 0.4452], ["Br", "24d", 0.0683, 0.738, 0.6875]]}}, "measured": ["Measured at 150 K: a = 12.625 Å (Kars et al., Acta Crystallographica E, 2014; COD 2239407). The relaxed volume is 4.8% smaller. In the measured cell, the relaxed fractional coordinates put every atom within 0.06 Å of its measured place."], "notes_on_the_results": {"notes": ["Relaxed Cd₄As₂Br₃: space group Pa-3, 72 atoms in the primitive cell, 26.59 Å³ per atom, 5.82 g/cm³", "Neighbours: Cd1 has 1 As at 2.53 Å and 3 Br at 2.72 Å [CdAsBr₃, with angles of 89 and 126°]. Cd2 has 2 As at 2.51 and 2.53 Å and 2 Br at 2.74 and 2.88 Å [CdAs₂Br₂, with angles of 87 to 139°]. As1 has 4 Cd (3 at 2.51 and 1 at 2.53 Å). As2 has 1 As at 2.38 Å and 3 Cd at 2.53 Å. Br has 3 Cd (1 at 2.72, 1 at 2.74 and 1 at 2.88 Å). The shortest Cd–Cd distance is 3.82 Å.", "Formation energy: −0.436 eV per atom, from hcp Cd (space group P6_3/mmc), grey As (space group R-3m) and solid Br₂ (space group Cmce).", "Magnetism: no moments survive from a start with parallel spins.", "Band gap (LDA): 0.99 eV, direct, at Γ."]}, "run_times": {"this_calculation": ["The learned potential PET-MAD, first guess at the structure, which DFT may not use (72 atoms): 17 s on 4 vCPUs (AMD EPYC).", "LDA single point, 3 runs (72 atoms): from 19 s (3×3×3 k-mesh) to 35 s (32 k-points) on 16 vCPUs, summing to 88 s.", "LDA relaxation, 2 runs (72 atoms): 25 s (3×3×3 k-mesh, 2 steps) and 65 s (2×2×2 k-mesh, 5 steps) on 16 vCPUs (Intel Xeon).", "LDA single point with band energies, 2 runs (72 atoms, 3×3×3 k-mesh): 19 s (bands at 2 k-points) and 44 s (bands at 18 k-points) on 16 vCPUs (AMD EPYC).", "Together these used 65 vCPU-minutes."]}}